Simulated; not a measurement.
{"formula": "ScPt5Si", "space_group": "P4/mmm", "property": "electron–phonon coupling and superconductivity", "method": {"name": "Harmonic phonons and their coupling to the electrons by linear response in r²SCAN, without spin–orbit coupling, and then the isotropic Eliashberg equations, with an assumed μ* of 0.13, the conventional value (arXiv:cond-mat/9604124), which we take at the phonons' root mean square energy", "program": "dft", "known_error": "In our tests on 39 superconductors it gave 0.3 to 5.5 times the measured transition temperature, and typically 1.3 times, on 20 its λ was typically 1.5 times the value inferred from experiment, and a few metals that hardly superconduct, or don't, got transitions of up to 12 K."}, "notes": ["The mesh of phonons stands for a supercell 12 Å wide. The electrons' smearing of 0.4 eV, with which the phonons were calculated, can hide a weak charge-density wave. For the sums over the Fermi surface, the phonons and their coupling were interpolated onto a much denser mesh.", "Spin–orbit coupling is left out, which may matter with Pt.", "A transition temperature of zero means that none was found down to 0.1 K."], "values": {"electron_phonon_coupling_lambda": 0.17, "lambda_by_the_element_that_moves": {"Sc": 0.01, "Pt": 0.15, "Si": 0.02}, "three_lowest_branches_share_of_lambda_percent": 30, "most_strongly_coupled_share_of_the_zone_that_gives_half_of_lambda_percent": 39, "superconducting_temperature_K": 0.0, "superconducting_temperature_at_other_mu_star_K": {"0.10": 0, "0.16": 0}, "superconducting_temperature_anisotropic_K": 0.0, "sommerfeld_coefficient_with_phonon_enhancement_mJ_per_K2_per_mol_of_formula_units": 6.1, "states_of_both_spins_at_fermi_level_per_eV_per_atom": 0.31, "plasma_energy_eV": 4.5, "root_mean_square_fermi_speed_1e6_m_per_s": 0.62, "coupling_weighted_logarithmic_mean_phonon_energy_meV": 14, "coupling_weighted_root_mean_square_phonon_energy_meV": 18, "lambda_times_mean_square_phonon_energy_meV2": 60, "phonon_energy_below_which_half_of_lambda_lies_meV": 12, "highest_phonon_energy_meV": 46}, "structure": {"cell": {"a": 3.948, "c": 7.026}, "sites": [["Sc", "1a", 0, 0, 0], ["Pt", "1c", 0.5, 0.5, 0], ["Pt", "4i", 0, 0.5, 0.2919], ["Si", "1d", 0.5, 0.5, 0.5]], "relaxed_in": "r²SCAN", "starting_structure": "a calculated one from the Alexandria database"}, "ground_state": {"method": "r²SCAN", "program": "dft", "energy_above_hull_meV_per_atom": 0, "magnetic_order": "none"}, "notes_on_the_results": {"notes": ["With an eighth of the points on the mesh for the Fermi surface, λ comes out within 1%. The density of states on the mesh for the Fermi surface is 4% above the converged one, so λ is probably about as much too high. The figure that is given for the states at the Fermi level is the converged one, and not the mesh's. The phonons' own mesh wasn't refined. At q = (0.5, 0, 0), q = (0.5, 0, 0.5), q = (0.5, 0.5, 0) and q = (0.5, 0.5, 0.5) in the reciprocal axes of the cell that is given, where a distortion would double the primitive cell, the phonons are merely interpolated, so an instability there could be missed."]}, "run_times": {"this_property": ["r²SCAN single point, 2 runs (7 atoms): 6 s (96 k-points) and 18 s (810 k-points) on 4 vCPUs (Intel Xeon).", "r²SCAN relaxation (7 atoms, 384 k-points, 3 steps): 13 s on 4 vCPUs (Intel Xeon).", "r²SCAN DFPT electron–phonon coupling with its ground state, Boltzmann resistivity and Eliashberg equations (7 atoms, 486 k-points, 18-point q-mesh, 9,216-point fine k- and q-mesh): 8.2 min on 60 vCPUs (Intel Xeon).", "Together these used 8.2 vCPU-hours."]}}